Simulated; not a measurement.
{"formula": "Ni5Si2", "space_group": "C2/c", "property": "electric field gradients and quadrupole couplings", "method": {"name": "r²SCAN", "program": "our DFT code", "known_error": "In our tests on 74 crystals, 83 quadrupole couplings of various elements lay typically 10% from the measured ones, and within 25% four times in five, though small ones can be far off."}, "notes": ["The gradients are for atoms at rest. Vzz is the tensor's principal value of largest size. A coupling is the size of eQVzz/h, for the isotope's tabulated quadrupole moment Q (Stone, IAEA, INDC(NDS)-0833, 2021). A site's number counts its element's sites in the structure's order."], "caution": "Some of these results are doubtful; see the notes after them.", "values": {"sites": {"Ni1": {"Vzz_1e21_V_per_m2": -3.46, "asymmetry": 0.32, "Vzz_axis": "along a (towards a neighbouring Ni)", "isotope": "61Ni", "quadrupole_coupling_size_MHz": 13.6, "highest_NQR_line_MHz": 6.9}, "Ni2": {"Vzz_1e21_V_per_m2": 1.73, "asymmetry": 0.44, "Vzz_axis": "at 45° to its shortest bond (to Si)", "isotope": "61Ni", "quadrupole_coupling_size_MHz": 6.77, "highest_NQR_line_MHz": 3.5}, "Ni3": {"Vzz_1e21_V_per_m2": -1.36, "asymmetry": 0.81, "Vzz_axis": "at 72° to its shortest bond (to Si)", "isotope": "61Ni", "quadrupole_coupling_size_MHz": 5.32, "highest_NQR_line_MHz": 2.94}, "Si": {"Vzz_1e21_V_per_m2": -2.23, "asymmetry": 0.33}}}, "structure": {"cell": {"a": 11.583, "b": 4.108, "c": 6.47, "beta": 97.43}, "sites": [["Ni", "4e", 0, 0.2098, 0.25], ["Ni", "8f", 0.1081, 0.3129, 0.9379], ["Ni", "8f", 0.212, 0.1745, 0.3139], ["Si", "8f", 0.0989, 0.196, 0.592]], "relaxed_in": "r²SCAN", "starting_structure": "a calculated one from the Alexandria database"}, "ground_state": {"method": "r²SCAN", "program": "our DFT code", "energy_above_hull_meV_per_atom": 84, "magnetic_order": "none"}, "notes_on_the_results": {"notes": ["By Löwdin's projections, Ni1's d orbitals hold 8.91 electrons, and dxy + dx²−y² − (dxz + dyz)/2 − dz² is −0.02, with z along the axis of Vzz; Ni2's d orbitals hold 8.92 electrons, and dxy + dx²−y² − (dxz + dyz)/2 − dz² is +0.03, with z along the axis of Vzz; Ni3's d orbitals hold 8.91 electrons, and dxy + dx²−y² − (dxz + dyz)/2 − dz² is −0.09, with z along the axis of Vzz. These counts move charge from anions to cations, so they compare only between sites with like neighbours, and to about 0.03 electron. A positive imbalance makes Vzz more positive, but uneven p orbitals, which aren't counted, often outweigh it.", "The gradient at Ni1, Ni2 and Ni3 is less sure than the known error says. In our repeats of gradients over 0.3 × 10²¹ V/m² that passed our other checks, our DFT code's and VASP's sizes differed by over a quarter at 17 of 48 sites of Ni and 12 of 44 of Ir, against 4% of all others.", "At Si, a coarser mesh of k-points may change the gradient by up to a quarter, or by 0.04 × 10²¹ V/m² where it is small.", "Where the asymmetry is near 1, Vzz's sign and axis say little.", "The remaining notes are on the crystal's structure and ground state.", "Another structure of this formula, one built by analogy with a form of Ni₅Ge₂, in space group P6_3cm, lies 79 meV per atom below the crystal."]}, "run_times": {"this_property": ["Our DFT code, r²SCAN single point with electric field gradients, 2 runs (14 atoms): 17 s (576 k-points) and 32 s (1,470 k-points) on 16 vCPUs (AMD EPYC).", "Our DFT code, r²SCAN single point (14 atoms, 576 k-points): 43 s on 16 vCPUs (Intel Xeon).", "Together these used 25 vCPU-minutes."]}}